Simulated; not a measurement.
{"formula": "LiMnAlH6", "space_group": "P2_1/c", "property": "band gap", "method": {"name": "HSE06, without phonons or spin–orbit coupling", "program": "dft", "known_error": "In our tests on 44 magnetic insulators of 3d metals, HSE06 missed the measured gap, mostly an edge of absorption, by 0.7 eV on average, and was usually too wide."}, "notes": ["HSE06's band edges were sought on its k-mesh, at points where the ground state's bands lie at or near their edges, and where its own levels pointed to a narrower gap. So a place that symmetry doesn't fix is usually taken from those bands, and is only rough.", "Excitations within a partly filled d shell can absorb light far below this gap.", "Coordinates of k are in the reciprocal axes of the conventional cell.", "The remaining notes are on the crystal's structure and ground state.", "r²SCAN can choose the wrong magnetic order, or give one to a crystal that really has none."], "structure": {"cell": {"a": 4.363, "b": 7.385, "c": 8.888, "beta": 91.27}, "sites": [["Li", "4e", 0.2421, 0.2264, 0.0042], ["Mn", "4e", 0.2269, 0.5904, 0.7498], ["Al", "4e", 0.2662, 0.5737, 0.2425], ["H", "4e", 0.0399, 0.0718, 0.6242], ["H", "4e", 0.0462, 0.0434, 0.1338], ["H", "4e", 0.112, 0.7399, 0.6278], ["H", "4e", 0.3914, 0.7377, 0.8612], ["H", "4e", 0.3923, 0.062, 0.361], ["H", "4e", 0.4974, 0.0564, 0.8694]], "relaxed_in": "r²SCAN", "starting_structure": "a calculated one from the Alexandria database"}, "values": {"band_gap_eV": 2.69, "gap_type": "indirect", "valence_top_at": "near k = (0.2, 0, −0.33)", "conduction_bottom_at": "zone-boundary point k = (0.5, 0.5, 0)", "least_direct_gap_eV": 2.72, "least_direct_gap_at": "zone-boundary point k = (0.5, 0.5, 0)", "sizes_of_the_largest_moments_within_atomic_spheres_μB": {"Mn": 0.75}}, "ground_state": {"method": "r²SCAN", "program": "dft", "energy_above_hull_meV_per_atom": 31, "band_gap_eV": 0.89, "magnetic_order": "antiferromagnetic", "kind_of_order_is_decided_in_this_method": false}, "notes_on_the_results": {"notes": ["The remaining notes are on the crystal's structure and ground state.", "The crystal's relaxation began in space group P-31c with 18 atoms in the primitive cell, and didn't keep that symmetry."]}, "run_times": {"this_property": ["HSE06 single point with band energies (36 atoms, 45 k-points, bands at 12 k-points, spin-polarised): 65 s on 16 vCPUs (AMD EPYC)."]}}